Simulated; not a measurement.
{"formula": "Mg2HgTe3", "space_group": "Cc", "property": "surface energy and band edges", "of": {"face": "(3 3 -1)", "terminations": ["Mg2HgTe3, with Mg2HgTe3 at 2.29 Å beneath it as cut", "Mg2HgTe3, with Mg2HgTe3 at 2.29 Å beneath it as cut"]}, "method": {"name": "r²SCAN+rVV10 on a slab, with HSE06 for the band edges that are marked so", "program": "dft", "known_error": "In our tests on ten faces, ionisation energies were on average 0.4 eV off in HSE06 and 0.8 in r²SCAN, and up to 1.1 and 1.7 too low (MgO), and seven faces' affinities 0.3 and 0.4 eV off on average, and up to 0.9 and 1.2; the surface energy is untested."}, "notes": ["The cut breaks 4.5 Mg–Te (2.78 to 2.79 Å) and 2.3 Hg–Te (2.83 to 2.84 Å) bonds per nm², for the two new faces together.", "The slab's two sides end in the same planes, but their atoms may lie differently, so its energy and stress are their means, and any pair of numbers has one for each.", "The slab is bare and stoichiometric. A learned potential (PET-OMat) chose its cut and starting positions, from which r²SCAN+rVV10 relaxed it, with its middle held. A reconstruction may have been missed.", "The remaining notes are on the crystal's structure and ground state.", "The gap in r²SCAN+rVV10 is typically 20 to 30% too narrow, by our tests.", "With spin–orbit coupling a gap in r²SCAN+rVV10 is usually too narrow, so it needn't be nearer the real one than the gap without."], "structure": {"cell": {"a": 7.917, "b": 13.709, "c": 7.936, "beta": 109.59}, "sites": [["Mg", "4a", 0, 0.0827, 0], ["Mg", "4a", 0.0044, 0.2496, 0.5006], ["Hg", "4a", 0.0025, 0.4159, 0.9991], ["Te", "4a", 0.3739, 0.0854, 0.1207], ["Te", "4a", 0.3771, 0.253, 0.6286], ["Te", "4a", 0.3832, 0.4161, 0.128]], "relaxed_in": "r²SCAN+rVV10", "starting_structure": "a calculated one from the Alexandria database", "slab": {"atoms": 96, "thickness_A": 18.3, "surface_cell": {"a": 7.92, "b": 22.43, "gamma": 89.9}}}, "values": {"mean_surface_energy_J_per_m2": 0.39, "ionisation_energy_eV": [5.75, 5.78], "electron_affinity_eV": [4.03, 4.06], "ionisation_energy_hse06_eV": [5.97, 6.0], "electron_affinity_hse06_eV": [3.89, 3.92], "mean_tensile_surface_stress_averaged_over_directions_N_per_m": 0.2, "outer_atoms_move_out_from_slab_middle_A": [{"Te": 0.21, "Mg": -0.55, "Hg": -0.62}, {"Te": 0.21, "Mg": -0.55, "Hg": -0.63}]}, "ground_state": {"method": "r²SCAN+rVV10", "program": "dft", "energy_above_hull_meV_per_atom": 12, "magnetic_order": "none"}, "notes_on_the_results": {"notes": ["The values leave out spin–orbit coupling, which takes the crystal's gap from 1.71 to 1.47 eV, and can move both band edges."]}, "run_times": {"this_property": ["The learned potential PET-OMat, first guess at the structure, which DFT may not use (12 atoms): 11 s on 4 vCPUs (AMD EPYC).", "The learned potential PET-OMat, screening and relaxations of candidate slabs, 3 runs (at most 128 atoms): from 55 s (1 face) to 3.8 min (15 faces) on 16 vCPUs, summing to 6.1 min.", "r²SCAN+rVV10 relaxation in a fixed cell, 7 runs (cell with vacuum): from 31 s (24 atoms, 9 k-points, 4 steps) to 3.4 min (96 atoms, 3 k-points, 6 steps) on 16 vCPUs (AMD EPYC), summing to 11 min.", "r²SCAN+rVV10 single point, 15 runs: from 17 s (12 atoms, 96 k-points) to 2.4 min (36 atoms, 49 k-points, cell with vacuum) on 16 vCPUs (AMD EPYC), summing to 16 min.", "r²SCAN+rVV10 single point, 4 runs: from 20 s (12 atoms, 36 k-points) to 31 s (24 atoms, 4 k-points, cell with vacuum) on 4 vCPUs (AMD EPYC), summing to 94 s.", "r²SCAN+rVV10 single point with band energies, 3 runs (cell with vacuum): from 62 s (36 atoms, 9 k-points, bands at 20 k-points) to 4.8 min (96 atoms, 3 k-points, bands at 11 k-points) on 16 vCPUs (AMD EPYC), summing to 9.7 min.", "r²SCAN+rVV10 single point with band energies (12 atoms, 3×3×3 k-mesh, bands at 1 k-point): 15 s on 4 vCPUs (AMD EPYC).", "HSE06 single point with band energies (12 atoms, 3×3×3 k-mesh, bands at 4 k-points): 48 s on 16 vCPUs (AMD EPYC).", "HSE06 single point, 2 runs (24 atoms, cell with vacuum): 6.9 min (4 k-points) and 20 min (9 k-points) on 16 vCPUs (AMD EPYC).", "HSE06 single point (60 atoms, 2 k-points, cell with vacuum): 38 min on 32 vCPUs (Intel Xeon).", "Together these used 39 vCPU-hours.", "These runs were for 4 cuts of its faces together."]}}